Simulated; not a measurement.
{"formula": "ZnFe2F6", "space_group": "P4_2/mnm", "property": "altermagnetism and spin splitting", "method": {"name": "r²SCAN+U (U = 2.5 eV on Fe)", "program": "dft", "known_error": "Its classing of a given order agreed with a second analysis for all 137 antiferromagnets in our tests, so it is as sure as the calculated order and structure."}, "notes": ["The remaining notes are on the crystal's structure and ground state.", "In our tests on five chlorides and bromides, the gap in r²SCAN with a U was up to 1.5 eV too narrow. We have tested no fluoride, whose gap may be several eV too narrow.", "r²SCAN+U can choose the wrong magnetic order, or give one to a crystal that really has none."], "caution": "Some of these results are doubtful; see the notes after them.", "structure": {"cell": {"a": 4.701, "c": 9.769}, "sites": [["Zn", "2a", 0, 0, 0], ["Fe", "4e", 0, 0, 0.3336], ["F", "4f", 0.2987, 0.2987, 0], ["F", "8j", 0.3022, 0.3022, 0.3373]], "relaxed_in": "r²SCAN+U (U = 2.5 eV on Fe)", "starting_structure": "a calculated one from the Alexandria database"}, "values": {"is_altermagnet": false, "largest_spin_moment_within_a_sphere_μB": 3.46, "best_other_order_less_best_altermagnet_meV_per_magnetic_atom": -0.1}, "ground_state": {"method": "r²SCAN+U", "program": "dft", "energy_above_hull_meV_per_atom": 3, "magnetic_order": "antiferromagnetic"}, "notes_on_the_results": {"notes": ["In the calculated order, spins are opposed in all of the Fe–Fe pairs at 3.25 Å and in all at 3.70 Å. The real crystal's pattern can be another.", "It isn't an altermagnet, since an inversion takes one spin's atoms to the other's, which makes the two spins' bands the same at every k-point. Of the orders that were searched, the best altermagnet lies within 0.5 meV per Fe of it, which is too close to rank. That compares the best order of each sort on the structure and k-points of the search's rougher runs, and so leaves out what each gains by relaxing."]}}